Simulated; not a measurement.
{"formula": "Ba4BiBr3", "space_group": "Cmmm", "property": "optical response and colour of a metal", "method": {"name": "r²SCAN+rVV10", "program": "dft", "known_error": "In our tests on 21 metals, its reflectance near 633 nm missed the measured one by 4 percentage points in the median, but by 19 to 28 in copper, TiN and AuAl₂, and in an earlier test by 38 in VN."}, "notes": ["The spectrum is that of independent particles, without local fields or spin–orbit coupling. The free electrons' damping isn't calculated, but taken as 0.1 eV. The transitions between bands are smeared by 0.1 eV, and their lifetimes, which would smooth peaks and dips, are left out.", "A reflectance is a flat surface's at normal incidence, and the colour is that of its mirror reflection in daylight. They and ε are means over polarisations. The film is free-standing and has that mean ε, and the sunlight is AM1.5G. The sphere is far smaller than the wavelength, and a value for a range is a mean over photon energy. The dip is the lowest clear local minimum from 390 to 750 nm, and its place is only rough.", "The lowest plasmon is taken as the first energy at which ε₁ rises through zero with an ε₂ under 2, or under 5 if that zero is sharp. The strongest peak of energy loss can lie far higher."], "structure": {"cell": {"a": 9.346, "b": 13.469, "c": 4.888}, "sites": [["Ba", "4g", 0.248, 0, 0], ["Ba", "4j", 0, 0.2489, 0.5], ["Bi", "2c", 0.5, 0, 0.5], ["Br", "2d", 0, 0, 0.5], ["Br", "4e", 0.25, 0.25, 0]], "relaxed_in": "r²SCAN+rVV10", "starting_structure": "a calculated one from the Alexandria database"}, "values": {"unscreened_plasma_energy_of_free_electrons_eV": 3.1, "least_unscreened_plasma_energy_over_polarisations_eV": 2.79, "polarisation_of_plasmon_and_onset": "along a", "lowest_plasmon_eV": 1.53, "interband_onset_eV": null, "width_of_clear_window_above_plasmon_eV": 0.15, "reflectance_percent": {"450 nm": 18, "550 nm": 17, "633 nm": 11, "650 nm": 11}, "permittivity_at_633_nm": {"ε1": 2.7, "ε2": 1.8}, "dip_in_reflectance": {"wavelength_nm": 730, "reflectance_percent": 9}, "interband_ε2": {"0.5 eV": 13, "0.75 eV": 3.4, "1 eV": 1.3, "1.25 eV": 1.1, "1.5 eV": 1.3, "2 eV": 1.8, "3 eV": 3.6, "5 eV": 3.1}, "colour_CIELAB": {"L*": 47, "a*": -6, "b*": -5, "C*": 8}, "sunlight_absorbed_by_an_opaque_piece_percent": 64, "daylight_through_a_10_nm_film_percent": 73, "width_of_hyperbolic_range_eV": 0.0, "absorption_of_a_small_sphere_in_water_um2_per_um3": {"400 to 700 nm": 15, "700 to 1350 nm": 28}, "mean_interband_ε2_from_800_to_2500_nm": 2.9}, "ground_state": {"method": "r²SCAN+rVV10", "program": "dft", "energy_above_hull_meV_per_atom": 47, "magnetic_order": "none"}, "notes_on_the_results": {"notes": ["The free electrons' plasma energy is 3.10 eV (3.4 along a, 3.0 along b and 2.8 along c). The plasmon is given for light polarised along a, where the crystal conducts best. With the transitions between bands, the lowest plasmon lies at 1.53 eV, where that polarisation's ε₁ rises through zero and ε₂, with the free electrons' part, is 1.2. By axis, the lowest plasmons are: 1.53 eV along a, 1.55 eV along b and 1.44 eV along c.", "Up to 8 eV, the mean ε₂ of the transitions between bands has a local peak of 3.8 at 2.9 eV. For light polarised along a, the ε₂ of the transitions between bands is already over 1 at 0.3 eV, the lowest energy that is looked at, so no onset is given. But it falls under 1 higher up. Counting only energies below 5 eV, it stays there longest from 1.01 eV, and that stretch ends at 1.68 eV. It stays under 1 from the plasmon up to 1.68 eV, which is a clear window of 0.15 eV.", "At 633 nm, depending on the polarisation, it reflects 11% along a, 13% along b and 10% along c, a contrast of 3 points.", "Between 0.5 and 5 eV, a small sphere of it in water absorbs with its most prominent peak at 1.23 eV, where its cross-section for each volume is 77 μm² per μm³ and ε is −3.7 + 1.4i for the polarisation that absorbs most. The sphere's plasmon needs ε₁ near −3.5 and a small ε₂.", "From 1.44 eV to 1.54 eV, ε₁ is negative for one polarisation and positive for another. But to count as hyperbolic it has to be larger in size than ε₂ in both, and no such range is 0.05 eV wide. Within that stretch it comes nearest at 1.51 eV, where ε is −0.22 + 1.2i along a, −0.39 + 1.3i along b and 0.69 + 2.2i along c."]}, "run_times": {"this_property": ["r²SCAN+rVV10 single point with independent-particle optics (8 atoms, 224 k-points, 112-point k-mesh for the optics, 140 bands, k·p interpolation between the k-points): 1.8 min on 4 vCPUs (Intel Xeon)."]}}